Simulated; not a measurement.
{"material": "amorphous Sb₂₅Si₂₀Ge₁₃Se₄₂", "nominal_atomic_percent": {"Ge": 13.0, "Sb": 25.0, "Se": 42.0, "Si": 20.0}, "how_its_cells_were_made": "A learned potential (a NEP) cooled 6 melts of about 100 atoms (starting temperature 1200 K) at 0.7 K/ps, under 0.3 GPa, and another, PET-MAD, annealed them. VASP, in r²SCAN+rVV10 without spin, then relaxed each glass's atoms and volume at 0 K. The melts were cooled under a load, which was chosen to bring six trial glasses near their measured densities. So fast a quench leaves more disorder than a real glass has, and the composition may really crystallise or unmix.", "cell": "Number 1 of 6. One cell's values scatter about the glass's.", "atoms_in_the_cell": {"Ge": 13, "Sb": 24, "Se": 41, "Si": 20}, "structure": {"method": "A learned potential's quench, last relaxed in r²SCAN+rVV10 by our DFT code.", "cubic_cell_side_angstrom": 14.16, "positions_angstrom": {"Ge": [[7.27, 6.79, 9.28], [11.44, 13.89, 9.59], [11.74, 13.81, 7.12], [6.04, 1.86, 11.57], [11.16, 12.59, 1.31], [12.47, 6.75, 6.42], [12.33, 7.79, 12.33], [5.1, 10.3, 9.02], [8.03, 0.23, 14.02], [1.6, 12.62, 5.76], [14.01, 11.66, 8.42], [6.94, 9.36, 11.91], [1.58, 9.97, 8.47]], "Sb": [[12.87, 4.36, 5.28], [0.16, 10.66, 4.44], [4.27, 6.96, 11.53], [10.44, 11.7, 10.7], [11.52, 3.16, 7.6], [6.7, 6.9, 13.19], [7.51, 4.89, 11.18], [4.82, 7.66, 8.77], [2.72, 13.36, 11.64], [14.1, 0.75, 6.27], [4.03, 10.76, 11.46], [11.17, 9.8, 13.68], [0.48, 8.39, 6.58], [1.21, 3.54, 6.48], [8.72, 5.85, 7.2], [9.03, 8.41, 10.37], [9.46, 10.33, 8.28], [3.06, 0.36, 9.0], [1.52, 7.01, 10.75], [11.17, 5.9, 8.62], [13.54, 9.71, 1.38], [12.24, 11.27, 6.54], [12.29, 7.32, 2.37], [11.17, 8.45, 4.79]], "Se": [[3.09, 1.33, 0.97], [5.55, 4.83, 5.65], [3.87, 6.35, 2.61], [12.53, 12.93, 3.39], [9.43, 14.08, 6.47], [0.08, 4.8, 13.8], [0.31, 6.2, 3.28], [9.08, 11.17, 3.23], [8.77, 2.88, 4.47], [11.78, 2.27, 12.97], [3.64, 3.08, 12.04], [0.57, 3.71, 9.74], [0.22, 10.85, 12.04], [8.04, 6.23, 3.12], [4.18, 4.08, 8.71], [7.83, 11.07, 13.59], [5.72, 3.38, 2.45], [2.34, 3.16, 4.06], [7.24, 2.58, 13.53], [6.89, 13.31, 9.24], [13.49, 0.51, 10.51], [10.9, 5.87, 12.21], [9.88, 0.66, 1.76], [5.26, 13.73, 12.47], [12.73, 8.46, 9.96], [7.35, 8.75, 5.87], [1.35, 8.34, 0.3], [13.09, 13.31, 14.04], [6.36, 12.07, 5.77], [9.75, 1.35, 10.13], [7.25, 2.51, 7.87], [9.49, 8.25, 0.88], [3.44, 10.83, 7.31], [10.83, 4.29, 1.46], [3.14, 12.03, 0.83], [2.6, 9.54, 3.58], [3.11, 13.62, 4.14], [2.44, 6.76, 6.09], [6.46, 13.81, 1.77], [13.47, 2.04, 2.21], [6.08, 9.65, 2.49]], "Si": [[7.19, 10.45, 4.35], [11.98, 4.45, 13.62], [7.03, 11.41, 7.96], [8.87, 7.24, 4.99], [0.52, 13.98, 8.66], [0.3, 6.94, 13.04], [1.8, 9.59, 10.84], [2.23, 7.37, 3.84], [2.14, 13.7, 2.1], [2.57, 2.81, 9.87], [9.05, 3.33, 6.69], [11.48, 2.14, 1.06], [13.92, 13.97, 1.88], [8.43, 0.64, 8.41], [8.09, 10.05, 1.43], [4.6, 13.82, 0.54], [12.85, 10.76, 10.3], [4.91, 4.6, 10.79], [7.06, 4.33, 4.01], [4.18, 4.43, 3.79]]}}, "density": {"method": "The volume that VASP's r²SCAN+rVV10 gave after the learned potential's quench.", "known_error": "It was about 4% under the measured density in 32 chalcogenide glasses and films.", "g_per_cm3": 4.48}, "thermal_conductivity": {"method": "Calculated by the harmonic theory of Allen and Feldman, in r²SCAN+rVV10 without spin, by our plane-wave PAW DFT code. That relaxed the cell's atoms again at its volume, to 0.003 eV/Å, and found its force constants by perturbation theory, at 300 eV and Γ. They were interpolated to 4×4×4 wavevectors. The long-ranged forces of the Born charges are left out in this cell, where the filled and empty levels at that k-point, which may be a defect's, lie within 0.5 eV, and the levels there are smeared by 0.05 eV. A mode's diffusivity sums its couplings to the others by the heat flux, and we gave that sum's delta function a Gaussian's standard deviation of 0.44 meV, which is four spacings of the lower half of the modes. The modes have Bose–Einstein statistics, and the structure is frozen at every temperature. Anharmonicity, the long free paths of sound waves, any electrons' heat and a film's interfaces are left out.", "known_error": "It usually reads low, and it failed its check on changes. For about 35 chalcogenide glasses and films at room temperature, it gave a median of about 0.75 of the measured value, and 0.6 to 1.15 for eight in ten. Most bulk selenides read about 0.7, as did Ge₂Sb₂Te₅, the best-measured film, while one laboratory's films and two Te-rich glasses mostly read high. It followed the changes among bulk Ge–Ga–Se glasses, but among like tellurides it did worse than assuming none. Other temperatures are unchecked, and many such glasses soften or crystallise below 600 K.", "at_300_k_w_per_m_k": 0.147, "along_x_y_and_z_at_300_k_w_per_m_k": [0.161, 0.161, 0.118], "by_temperature_w_per_m_k": {"100 K": 0.133, "150 K": 0.141, "200 K": 0.144, "250 K": 0.146, "300 K": 0.147, "400 K": 0.148, "500 K": 0.149, "600 K": 0.149}}, "run_times": ["r²SCAN+rVV10 relaxation, perturbation theory and Allen–Feldman sums in our DFT code (98 atoms): 782 s on 16 vCPUs (AMD EPYC)."]}